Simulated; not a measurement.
{"formula": "Sb2Te2Se", "space_group": "R-3m", "property": "relaxed structure and ground state", "method": {"name": "revPBE", "program": "dft", "in_general": "The crystal is relaxed with density functional theory in a plane-wave PAW code, using revPBE, a GGA functional, with spin. DFT starts from a learned potential's guess (PET-MAD or PET-OMat) where that lies near the starting structure, and from the starting structure too where the guess goes far. A few collinear magnetic orders are tried wherever a moment survives, and the relaxation keeps the starting symmetry unless such an order lowers it. All this is at 0 K, for perfectly ordered crystals, without zero-point energy, spin–orbit coupling, a Hubbard U or long-range dispersion forces.", "caveats": ["Spin–orbit coupling, which is left out, may narrow this gap. In our tests on 257 tellurides, pooled over methods from PBE and r²SCAN to hybrids and G₀W₀, it took 0.2 eV off the gap in the median, and up to 0.6."]}, "caution": "Some of these results are doubtful; see the notes after them.", "values": {"volume_Å3_per_atom": 44.07, "density_g_per_cm3": 4.35, "formation_energy_eV_per_atom": -0.187, "band_gap_eV": 0.64, "least_direct_gap_eV": 0.91, "magnetic_order": "none"}, "structure": {"cell": {"a": 4.269, "c": 41.884}, "sites": [["Sb", "6c", 0, 0, 0.3768], ["Te", "6c", 0, 0, 0.2484], ["Se", "3a", 0, 0, 0]], "relaxed_in": "revPBE", "starting_structure": "a measured one from the Crystallography Open Database", "before_relaxation": {"space_group": "R-3m", "cell": {"a": 4.188, "c": 29.937}, "sites": [["Sb", "6c", 0, 0, 0.3942], ["Te", "6c", 0, 0, 0.2146], ["Se", "3a", 0, 0, 0]]}}, "measured": ["The calculation began from the structure of COD 9007591 (Anderson and Krause, Acta Crystallographica B, 1974, doi:10.1107/S0567740874004729)."], "notes_on_the_results": {"notes": ["Relaxed Sb₂Te₂Se: space group R-3m, 5 atoms in the primitive cell, 44.07 Å³ per atom, 4.35 g/cm³", "Neighbours: Sb has 3 Te at 3.02 Å and 3 Se at 3.06 Å [SbTe₃Se₃ octahedron]. Te has 3 Sb at 3.02 Å. Se has 6 Sb at 3.06 Å.", "The strongest bonds, judged by their lengths, form layers, and the shortest contact between those is Te–Te at 7.27 Å.", "DFT ends in this structure both from the starting structure and from a learned potential's guess.", "Formation energy: −0.187 eV per atom, from rhombohedral Sb (space group R-3m), trigonal Te (space group P3_121) and trigonal Se (space group P3_121).", "Magnetism: no moments survive from a start with parallel spins.", "Band gap (revPBE): 0.64 eV, indirect, from a point near k = (0.05, 0.21, 1.35) to Γ. The least direct gap is 0.91 eV, at Γ. Spin–orbit coupling, which is left out, may narrow this gap. In our tests on 257 tellurides, pooled over methods from PBE and r²SCAN to hybrids and G₀W₀, it took 0.2 eV off the gap in the median, and up to 0.6. Here k is in the reciprocal axes of the conventional cell."], "on_the_method": {"caveats": ["Its layers, chains or molecules are all but unbound in this functional, so its volume probably depends on where the relaxation stopped."]}}, "run_times": {"this_calculation": ["revPBE single point, 2 runs (5 atoms, spin-polarised): 5 s (64 k-points) and 8 s (100 k-points) on 4 vCPUs (AMD EPYC).", "revPBE relaxation, 9 runs (5 atoms): from 5 s (49 k-points, cell with vacuum, 2 steps) to 25 s (100 k-points, 15 steps) on 4 vCPUs (AMD EPYC), summing to 1.8 min.", "revPBE single point with band energies, 4 runs (5 atoms, 121 k-points): from 6 s (bands at 29 k-points) to 8 s (bands at 89 k-points) on 4 vCPUs (AMD EPYC), summing to 26 s.", "Together these used 9.9 vCPU-minutes."]}}